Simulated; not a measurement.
{"formula": "Sr3CaSe4", "space_group": "Cmmm", "property": "lattice thermal conductivity", "of": {"temperature_K": 600}, "method": {"name": "the phonons' Boltzmann equation with three-phonon, four-phonon and isotope scattering, and wave-like tunnelling between branches, on forces from r²SCAN+rVV10", "program": "Our DFT code, phono3py 4.13 and FourPhonon 1.3, with our own scripts for the force constants", "known_error": "In our test of r²SCAN near 300 K on 44 crystals that are bonded in three dimensions, it lay typically 13% above single crystals' measured values and 50% above polycrystals', and one in ten was off by a factor of 2."}, "notes": ["Sr and Ca are ordered here on sites with like surroundings, over which a real sample may mix them at random. The conductivity is the ordered model's. Scattering by disorder is left out, so the disordered alloy's may be several times lower, above all where it mixes unlike masses.", "The conductivity is a mean over directions, for the perfect lattice as it is at 0 K, whether or not that survives to this temperature.", "The force constants were fitted to the forces in 140 randomly displaced supercells, with Born charges found by perturbation theory in our DFT code with r²SCAN.", "The strongest bonds set the cubic forces' share, which says little of a loosely held atom.", "The carriers' medians are weighted by the heat that each mode carries, and that of the free path needn't be the product of the other two. These medians follow whichever modes still carry the heat, so more scattering can raise them.", "Branches are counted from the lowest at each wavevector.", "The phonons' mesh has 1,530 wavevectors, and a listed mode's share of the heat is that of all its equivalent wavevectors together. The modes nearest Γ also stand for the longer waves that the mesh misses, so their shares, and those of the lowest frequencies, depend on the mesh. The four-phonon rates are sampled at random, so the lifetime and share of a mode that is scattered mostly that way can be far off.", "Tunnelling between branches is in the conductivity, and is left out of the shares of the heat and of the medians.", "An element's sites are numbered in the order in which the structure lists them.", "Wavevectors q are in the reciprocal axes of the conventional cell. After ≡ comes the shortest equivalent one.", "The remaining notes are on the crystal's structure and ground state.", "The gap in r²SCAN+rVV10 is typically 20 to 30% too narrow, by our tests."], "structure": {"cell": {"a": 8.717, "b": 12.323, "c": 4.357}, "sites": [["Sr", "2a", 0, 0, 0], ["Sr", "4f", 0.25, 0.25, 0.5], ["Ca", "2b", 0.5, 0, 0], ["Se", "4h", 0.2585, 0, 0.5], ["Se", "4i", 0, 0.2544, 0]], "relaxed_in": "r²SCAN+rVV10", "starting_structure": "a calculated one from the Alexandria database"}, "values": {"conductivity_W_per_m_K": 4.3, "conductivity_by_axis_W_per_m_K": {"a": 4.2, "b": 3.9, "c": 4.7}, "isotopically_pure_conductivity_W_per_m_K": 4.3, "conductivity_in_100_nm_grains_W_per_m_K": 3.0, "conductivity_by_axis_within_one_100_nm_grain_W_per_m_K": {"a": 3.0, "b": 2.8, "c": 3.3}, "frequency_below_which_heat_is_carried_in_100_nm_grains_cm-1": {"50%": 73, "90%": 120}, "percent_of_heat_by_the_lowest_three_branches_in_100_nm_grains": 58, "lattice_thermal_diffusivity_mm2_per_s": 3.0, "isochoric_heat_capacity_MJ_per_m3_K": 1.4, "heat_carriers": {"median_free_path_nm": 18, "median_speed_km_per_s": 2.2, "median_lifetime_ps": 8.1, "percent_of_heat_capacity_that_carries_half_the_heat": 3.1}, "frequency_below_which_heat_is_carried_cm-1": {"50%": 59, "90%": 112}, "percent_of_heat_by_frequency_cm-1": {"0 to 20": 18, "20 to 40": 16, "40 to 60": 17, "60 to 80": 19, "80 to 100": 14, "100 to 120": 9, "120 to 140": 4, "over 140": 3}, "percent_of_heat_by_branch": {"1": 37, "2": 18, "3": 15, "4": 5, "5": 5, "6": 3, "7 to 24": 18}, "modes_that_carry_the_most_heat": [{"branch": 1, "at": "q = (0, 0, 1/17)", "equivalent_wavevectors": 2, "frequency_cm-1": 11, "speed_km_per_s": 2.3, "lifetime_ps": 530, "percent_of_heat": 2.9}, {"branch": 1, "at": "q = (1/9, 1/5, 1/17)", "equivalent_wavevectors": 8, "frequency_cm-1": 19, "speed_km_per_s": 2.3, "lifetime_ps": 150, "percent_of_heat": 2.6}, {"branch": 1, "at": "q = (0, 1/5, 0)", "equivalent_wavevectors": 2, "frequency_cm-1": 13, "speed_km_per_s": 2.3, "lifetime_ps": 340, "percent_of_heat": 2.2}, {"branch": 2, "at": "q = (1/9, 0, 1/17)", "equivalent_wavevectors": 4, "frequency_cm-1": 14, "speed_km_per_s": 2.3, "lifetime_ps": 250, "percent_of_heat": 2.2}, {"branch": 1, "at": "q = (1/9, 0, 1/17)", "equivalent_wavevectors": 4, "frequency_cm-1": 14, "speed_km_per_s": 2.3, "lifetime_ps": 250, "percent_of_heat": 2.2}, {"branch": 1, "at": "q = (1/9, 0, 0)", "equivalent_wavevectors": 2, "frequency_cm-1": 10, "speed_km_per_s": 2.3, "lifetime_ps": 420, "percent_of_heat": 2.1}, {"branch": 2, "at": "q = (0, 1/5, 0)", "equivalent_wavevectors": 2, "frequency_cm-1": 13, "speed_km_per_s": 2.3, "lifetime_ps": 290, "percent_of_heat": 2.0}, {"branch": 1, "at": "q = (1/9, 2/5, 1/17)", "equivalent_wavevectors": 8, "frequency_cm-1": 29, "speed_km_per_s": 2.2, "lifetime_ps": 67, "percent_of_heat": 0.9}], "heat_capacity_weighted_anharmonic_linewidth_percent_of_frequency": 2.2, "that_linewidth_without_four_phonon_scattering_percent": 1.1, "cubic_forces_at_classical_thermal_displacements_percent_of_harmonic": 26, "four_phonon_percent_of_heat_carrying_phonons_scattering": 19, "tunnelling_percent_of_conductivity": 6}, "ground_state": {"method": "r²SCAN+rVV10", "program": "our DFT code", "energy_above_hull_meV_per_atom": 12, "magnetic_order": "none"}, "repeats": [{"of": "the phonons' Boltzmann equation", "report": ["Lattice thermal conductivity at 600 K: 4.26 W/(m K), as a mean over directions. phono3py solved the phonons' Boltzmann equation with three-phonon and isotope scattering, and FourPhonon's rates of four-phonon scattering. The force constants were fitted to the forces of VASP's r²SCAN+rVV10 in 140 randomly displaced supercells, with Born charges found by perturbation theory in our DFT code with r²SCAN. VASP repeated the displaced supercells, on our DFT code's structure, and its restoring forces differ by 0.2%. The whole fit was made again, to its forces alone.", "It is 4.20 along a, 3.90 along b and 4.69 along c.", "The heat capacity is 1.40 MJ/(m³ K). In displacements as large as classical thermal motion's, the cubic forces are 26% of the harmonic ones. The strongest bonds set that figure, which says little of a loosely held atom. Over all the modes, most of which carry little heat, the phonons' widths are on average 2.2% of their frequencies, and would be 1.1% without four-phonon scattering. Four-phonon collisions make 19% of the scattering of those that carry the heat.", "Half of the heat is carried by phonons below 59 cm⁻¹, and nine tenths below 111, in a spectrum that reaches 229. Half is carried by free paths of over 18 nm, in modes that hold 3.1% of the heat capacity. Half is carried by phonons that are faster than 2.2 km/s, and half by those that live longer than 8.1 ps. These medians follow whichever modes still carry the heat, so more scattering can raise them.", "It would be 36% higher without four-phonon scattering, 1% higher with one isotope of each element, and 1% lower by relaxation times, which treat every collision as resisting the flow. Tunnelling between modes gives 6% of it, or 0.27 W/(m K), which is left out of the shares of the heat above. Our own correction for the longest sound waves, which phono3py's mesh samples poorly, gives 7% of it. In grains of 100 nm, whose walls scatter every phonon, it is 3.03 W/(m K), or 71% as much. That includes 0.27 W/(m K) of tunnelling, which was calculated again with the walls' scattering added to the modes' widths. Tunnelling isn't calculated again for the mean values without four-phonon scattering and with one isotope of each element, but is held at 0.27 W/(m K).", "Any Born charges are our DFT code's, and the same programs solved the Boltzmann equation for both."], "run_times": {"this_calculation": ["phono3py and FourPhonon, phonon Boltzmann transport with three-phonon scattering and randomly sampled four-phonon processes, after a fit of force constants to given forces (8 atoms, 1,530 three-phonon q-points): 3.7 min on 16 vCPUs (AMD EPYC)."]}}], "notes_on_the_results": {"notes": ["The conductivity would be 36% higher without four-phonon scattering, and 1% lower in the relaxation-time approximation.", "Our own correction for the longest sound waves, which phono3py's mesh samples poorly, gives 7% of the conductivity.", "The grains' walls are taken to scatter every phonon. The conductivity in grains includes 0.28 W/(m K) of tunnelling, which was calculated again with the walls' scattering added to the modes' widths. The values by axis within one grain include tunnelling.", "Tunnelling isn't calculated again for the mean values without four-phonon scattering and with one isotope of each element, but is held at 0.27 W/(m K).", "By the fitted force constants, the lowest optical mode at Γ is 71 cm⁻¹, moving the atoms mostly along a, with 51% of its kinetic energy on Se (31% on Se1 and 20% on Se2) and 45% on Sr (26% on Sr2 and 19% on Sr1); and the lowest mode of the waves that double the cell, at the zone-boundary point q = (1, 0, 0) ≡ (0, 1, 0), is 51 cm⁻¹, moving the atoms mostly along a, with 55% of its kinetic energy on Sr (55% on Sr2) and 45% on Se (45% on Se2). A mode can be low because its atoms are heavy, so these shares needn't show which atom is held most loosely.", "A separate calculation of its harmonic spectrum, by frozen waves, found no imaginary mode at its own wavevectors."]}, "run_times": {"this_property": ["Our DFT code, r²SCAN+rVV10 single point, 124 runs: from 7 s (24 atoms, 12 k-points) to 20 s (40 atoms, 12 k-points) on 16 vCPUs (AMD EPYC), summing to 25 min.", "Our DFT code, r²SCAN+rVV10 single point, 20 runs (24 atoms): from 13 s to 19 s (both of those: 2×2×2 k-mesh) on 4 vCPUs (AMD EPYC), summing to 5.4 min.", "Our DFT code, r²SCAN DFPT permittivity and Born charges with their ground state (8 atoms, 54 k-points, further k-points of its own for the field's response): 12 s on 16 vCPUs (AMD EPYC).", "phono3py and FourPhonon, phonon Boltzmann transport with three-phonon scattering and randomly sampled four-phonon processes, after a fit of force constants to given forces (8 atoms, 1,530 three-phonon q-points): 4.5 min on 16 vCPUs (AMD EPYC)."]}}